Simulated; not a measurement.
{"formula": "AgInMo2O8", "space_group": "P-3m1", "property": "lattice thermal conductivity", "of": {"temperature_K": 300}, "method": {"name": "harmonic phonons by finite displacements in r²SCAN", "program": "Our DFT code for the forces and phonopy 4.13 for the interpolation, with our own scripts for the force constants and sums", "known_error": "In our tests of r²SCAN, 11 of 136 crystals with a measured structure had an imaginary mode, and in 7 crystals whose lowest mode was at 20i to 73i cm⁻¹, VASP's lay within 9 cm⁻¹ of it."}, "notes": ["The remaining notes are on the crystal's structure and ground state.", "r²SCAN puts Cu's and Ag's filled d levels too high, so such a compound's gap is typically 0.8 to 1.5 eV too narrow, and can close."], "caution": "Some of these results are doubtful; see the notes after them.", "structure": {"cell": {"a": 5.83, "c": 6.509}, "sites": [["Ag", "1a", 0, 0, 0], ["In", "1b", 0, 0, 0.5], ["Mo", "2d", "1/3", "2/3", 0.21], ["O", "2d", "1/3", "2/3", 0.9472], ["O", "6i", 0.1653, 0.8347, 0.2959]], "relaxed_in": "r²SCAN", "starting_structure": "a calculated one from the Alexandria database"}, "values": {"conductivity_W_per_m_K": null}, "ground_state": {"method": "r²SCAN", "program": "our DFT code", "energy_above_hull_meV_per_atom": 27, "magnetic_order": "none"}, "notes_on_the_results": {"notes": ["No conductivity was calculated, since the Boltzmann equation needs every phonon to be real.", "There are imaginary modes at 3 of the 4 wavevectors that were calculated. The lowest calculated mode is 49i cm⁻¹ at Γ. It has 86% of its kinetic energy on O and 14% on Mo. O moves furthest. So the crystal would distort at 0 K, unless zero-point motion prevents it. Heat can make such a structure stable, which harmonic phonons can't show.", "The remaining notes are on the crystal's structure and ground state.", "Another structure of this formula, one from the Materials Project in space group C2, lies 7 meV per atom below the crystal."]}, "run_times": {"this_property": ["Our DFT code, r²SCAN single point (12 atoms, 144 k-points): 14 s on 4 vCPUs (Intel Xeon).", "Our DFT code, r²SCAN single point, 41 runs: from 10 s (12 atoms, 144 k-points) to 36 s (24 atoms, 72 k-points) on 16 vCPUs (Intel Xeon), summing to 16 min.", "Our DFT code, r²SCAN DFPT permittivity and Born charges with their ground state (12 atoms, 4×4×4 k-mesh, further k-points of its own for the field's response): 10 s on 16 vCPUs (Intel Xeon).", "phonopy, phonon spectrum and thermal properties from given force constants (12 atoms): 5 s on 4 vCPUs (AMD EPYC).", "phonopy, phonon density of states from given force constants (12 atoms): 2 s on 4 vCPUs (AMD EPYC).", "Together these used 4.2 vCPU-hours."]}}